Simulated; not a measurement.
{"material": "amorphous Nb₂O₅", "defect": "Pb in place of Nb", "method": "These results are calculated by density functional theory, in the hybrid HSE06 unless a key names another functional. The film is modelled by 6 periodic cells, with no surface, which were chosen from 8 for a low energy and a wide gap. First the learned potential PET-MAD-S 1.6 quenched them from the melt at about 60 K/ps, with springs to keep hot anions from pairing. r²SCAN then aged each by keeping whichever of over 100 local disturbances lowered it, and r²SCAN+rVV10 relaxed it to zero stress. Plain r²SCAN then relaxed its atoms once more. Each site is a random Nb atom of a cell. The film only relaxes about the defect, and isn't melted or annealed with it, so an impurity that was there during growth may be bonded otherwise. Our plane-wave PAW DFT code relaxed each charge at fixed volume and spin, first in r²SCAN (500 eV) from distorted starts and from the neighbouring charges' structures, and then in HSE06 (450 eV) from the best of those, at Γ. Spin–orbit coupling and zero-point motion are left out. Charged cells have Kumagai and Oba's correction, and vertical levels that of Gake et al., both in our own code, with the film's dielectric constants from perturbation theory in r²SCAN, at Γ in one to three of its cells.", "known_error": "In our tests, mostly on vacancies, H and main-group guests in oxides and nitrides, a site's thermodynamic level in HSE06 moved by 0.05 eV in VASP at the same structures (root mean square), by 0.2 in a cell four times as large, and by 0.2 with 60% more starts, which moved a mean of six sites by 0.1. Most hardly moved, and a few by 1 eV or more. Those starts moved HSE06's vertical levels by 0.4 eV, and formation energies in both HSE06 and r²SCAN by 0.2, apart from two sites in Si₃N₄. Where we compared them, HSE06's gaps of such cells lay from about 1.5 eV under measured ones (SiO₂ and AlN) to about 1 over (Nb₂O₅), so whether a level near an edge is in a real film's gap isn't settled.", "check_against_measurements": "In HSE06, eleven vertical levels in amorphous oxides were 0.9 eV from measured absorption, photoemission and detrapping energies (root mean square), which misses our bar of 0.6, though an absorption also has the attraction that these leave out. The error in a change was 1.2 eV, against 2.1 for predicting none. HSE06's thermodynamic levels in two silicate glasses failed against redox potentials in melts: under 80% of pairs were in order, and changes were worse than predicting none. A melt compensates each charge and these cells don't, and the errors follow the defect's charge, by about 1 eV for each unit.", "warnings": ["Some of these results are doubtful; see the notes after them."], "definitions": "A level is the Fermi level at which two relaxed charges are equal in energy, whatever barrier lies between them. A vertical level keeps the atoms of its first charge, and has no attraction between electron and hole. Each method's edges are its own highest filled and lowest empty levels of the same cell with nothing added. They can be tail states, and they and the film's own traps can lie on the miscoordinated atoms that a fast quench leaves. U is the level at which a charge gains an electron less that at which it loses one. It is given only at sites where every carrier is on or beside the defect, and the spin on the Pb changes in both steps with no bond between anions made or broken, so its mean needn't be the difference of the mean levels. A carrier counts as spread if under about half of it lies in a sphere of 15 atoms' volume. So small a cell can't hold a shallow, hydrogen-like state. A state with no unpaired electron is spin-restricted. Each method has its own state of each charge, which is the lowest that it found, except that one with a spread carrier has to be 0.7 eV lower to count, and one with a carrier trapped elsewhere 0.5 eV. Charges that weren't tried can be lower, as the film itself can trap further carriers. A bond is any contact within 0.45 Å of the covalent radii's sum that no third atom bridges at over 80°. Formation energies have the Fermi level at the method's own valence edge, and exchange atoms with fcc Pb and bcc Nb. They leave out what the glass itself gained, where undoing the defect shows a gain. If the Pb held all the change, its formal valence would be the charge plus 5. An atom's spin or share is that in its Voronoi cell.", "charges_tried": ["0", "−1", "−2", "−3"], "site": "1 of 6", "place_angstrom": [3.16, 1.67, 0.41], "bonds_of_the_Nb_that_was_there_in_r2scan": "O at 1.81, O at 1.87, O at 1.92, O at 1.97, O at 2.03 Å", "the_host_cells_atoms_by_number_of_bonds_in_r2scan": {"Nb": {"5": 5, "6": 20, "7": 5}, "O": {"2": 46, "3": 28, "4": 1}}, "structure_before_relaxing_made_from_the_r2scan_host": {"lattice_angstrom": [[11.512, -0.015, 0.574], [-0.01, 10.748, 0.64], [0.573, 0.649, 11.351]], "positions_angstrom": {"Nb1": [6.66, 9.51, 2.52], "Nb2": [5.42, 9.87, 7.7], "Nb3": [1.35, 2.4, 8.86], "Nb4": [9.35, 10.82, 0.12], "Nb5": [4.85, 7.41, 5.69], "Nb6": [8.28, 1.23, 5.79], "Nb7": [1.37, 9.52, 9.82], "Nb8": [2.93, 7.28, 12.13], "Nb9": [1.31, 6.14, 6.34], "Nb10": [6.07, 6.37, 10.17], "Nb11": [9.18, 4.32, 4.48], "Nb12": [0.21, 3.39, 5.44], "Nb13": [8.45, 7.42, 4.72], "Nb14": [11.64, 7.8, 3.93], "Nb15": [4.45, 2.54, 7.27], "Nb16": [4.84, 9.69, 11.32], "Nb17": [7.38, 2.85, 9.11], "Nb18": [4.88, 6.33, 2.7], "Nb19": [8.22, 8.67, 9.58], "Nb20": [0.41, 5.66, 10.1], "Nb21": [8.89, 1.68, 2.22], "Nb22": [4.58, 11.41, 5.07], "Nb23": [0.83, 11.32, 3.8], "Nb24": [9.33, 5.88, 8.01], "Nb25": [3.36, 6.82, 8.75], "Nb26": [10.09, 7.29, 0.98], "Nb27": [10.92, 9.35, 7.28], "Nb28": [5.66, 3.29, 1.01], "Nb29": [5.6, 3.68, 4.57], "O30": [0.55, 2.57, 7.08], "O31": [9.12, 7.92, 11.44], "O32": [4.17, 7.73, 4.01], "O33": [11.04, 6.0, 12.29], "O34": [8.21, 5.82, 3.73], "O35": [5.47, 10.42, 3.51], "O36": [7.19, 9.56, 8.24], "O37": [9.99, 12.15, 1.37], "O38": [10.49, 0.82, -1.7], "O39": [3.96, 7.71, 1.37], "O40": [9.75, 2.8, 5.75], "O41": [4.13, 2.53, 5.24], "O42": [11.93, 7.79, 10.79], "O43": [4.77, 5.55, 8.98], "O44": [2.79, 2.76, 10.28], "O45": [1.93, 0.61, 9.08], "O46": [2.37, 6.08, 10.71], "O47": [7.7, 6.59, 9.14], "O48": [9.35, 10.58, 6.9], "O49": [2.84, 3.19, 7.82], "O50": [5.41, 2.15, 3.33], "O51": [1.75, 4.51, 5.46], "O52": [2.94, 11.13, 4.53], "O53": [3.98, 11.17, 11.95], "O54": [4.82, 10.13, 9.47], "O55": [0.87, 9.41, 3.04], "O56": [3.27, 6.6, 6.67], "O57": [9.48, 3.37, 2.92], "O58": [10.19, 8.12, 5.31], "O59": [9.85, 7.58, 2.89], "O60": [4.17, 11.39, 7.31], "O61": [8.54, 4.27, 8.42], "O62": [0.89, 2.18, 4.26], "O63": [4.3, 7.54, 10.4], "O64": [8.35, 1.92, 10.3], "O65": [7.4, 3.32, 4.95], "O66": [10.93, 4.8, 4.67], "O67": [11.14, 9.9, 11.85], "O68": [8.16, 10.55, 1.92], "O69": [0.44, 10.28, 5.51], "O70": [10.45, 5.92, 9.6], "O71": [6.74, 7.34, 5.71], "O72": [7.89, 1.93, 7.56], "O73": [4.99, 5.6, 4.65], "O74": [9.43, 8.01, 8.16], "O75": [6.58, 8.27, 10.51], "O76": [-0.81, 0.88, 2.57], "O77": [0.7, 6.99, 1.65], "O78": [1.66, 5.92, 8.36], "O79": [6.46, 0.56, 5.78], "O80": [6.72, 4.38, 10.44], "O81": [8.93, 10.21, 10.26], "O82": [5.55, 2.26, 8.82], "O83": [5.95, 6.1, 12.02], "O84": [4.77, 9.42, 5.85], "O85": [6.32, 7.53, 2.49], "O86": [0.52, 3.81, 9.87], "O87": [3.72, 3.36, 1.14], "O88": [3.06, 5.69, 2.24], "O89": [11.55, 9.89, 8.91], "O90": [4.96, 7.95, 7.81], "O91": [5.75, 4.5, 2.75], "O92": [1.84, 1.26, 1.68], "O93": [11.93, 7.75, 7.34], "O94": [2.58, 9.11, 11.28], "O95": [8.25, 1.01, 3.88], "O96": [8.87, 5.9, 6.17], "O97": [5.19, 1.59, 0.39], "O98": [5.5, 3.93, 6.63], "O99": [2.48, 8.59, 8.67], "O100": [11.13, 5.18, 7.26], "O101": [6.44, 10.24, 12.13], "O102": [7.82, 9.0, 4.05], "O103": [1.27, 6.96, 4.52], "O104": [7.43, 2.61, 1.48], "Pb105": [3.16, 1.67, 0.41]}}, "gap_in_hse06_ev": 4.23, "gap_in_r2scan_ev": 3.12, "levels": [{"charges": "0/−1", "above_valence_edge_in_hse06_ev": 1.91, "below_conduction_edge_in_hse06_ev": 2.32, "above_valence_edge_in_r2scan_ev": 1.19, "notes_on_hse06": ["Here a carrier lies mainly on the film's atoms beyond the defect's first neighbours at charge 0, in a trap that the film has anyway or that the defect made."]}, {"charges": "−1/−2", "above_valence_edge_in_hse06_ev": 2.56, "below_conduction_edge_in_hse06_ev": 1.67, "above_valence_edge_in_r2scan_ev": 1.44, "notes_on_hse06": ["Here the spin changes on the atoms beside the Pb, and hardly on the Pb itself."]}, {"charges": "−2/−3", "above_valence_edge_in_hse06_ev": 1.98, "below_conduction_edge_in_hse06_ev": 2.26, "above_valence_edge_in_r2scan_ev": 1.21, "notes_on_hse06": ["Here the spin changes on the atoms beside the Pb, and hardly on the Pb itself."]}, {"charges": "−1/−3", "above_valence_edge_in_hse06_ev": 2.27, "below_conduction_edge_in_hse06_ev": 1.96, "above_valence_edge_in_r2scan_ev": 1.33}], "vertical_levels": [{"from_charge": "−1", "to_charge": "0", "above_valence_edge_in_hse06_ev": 0.62, "below_conduction_edge_in_hse06_ev": 3.61}, {"from_charge": "−2", "to_charge": "−3", "above_valence_edge_in_hse06_ev": 3.82, "below_conduction_edge_in_hse06_ev": 0.41}, {"from_charge": "−3", "to_charge": "−2", "above_valence_edge_in_hse06_ev": 0.42, "below_conduction_edge_in_hse06_ev": 3.81}], "states_in_hse06": [{"charge": "0", "unpaired_electrons": 1, "carriers": "some trapped elsewhere in the film", "lowest_of_the_charges_tried_at_fermi_levels": "below 1.91 eV", "formation_energy_in_r2scan_ev": 8.63, "bonds_of_the_added_Pb": "O at 2.19, O at 2.29, O at 2.30 Å", "new_bonds_between_anions": ["O53–O94 at 1.29 Å"], "atoms_with_most_spin": [{"atom": "O53", "spin": 0.5, "from_the_added_atom_angstrom": 2.8, "bonds": "O at 1.29, Nb at 2.13 Å"}, {"atom": "O94", "spin": 0.49, "from_the_added_atom_angstrom": 3.7, "bonds": "O at 1.29, Nb at 2.13 Å"}], "trapped_pairs": [{"what": "two holes, in a new bond", "mainly_on": [{"atom": "O53", "from_the_added_atom_angstrom": 2.8, "bonds": "O at 1.29, Nb at 2.13 Å"}, {"atom": "O94", "from_the_added_atom_angstrom": 3.7, "bonds": "O at 1.29, Nb at 2.13 Å"}]}], "other_minima": [{"uncorrected_energy_over_this_in_hse06_ev": 1.1, "unpaired_electrons": 1, "carriers": "on or beside the defect"}], "unpaired_electrons_tried_in_either_method": [1], "starts": {"HSE06": 4, "r²SCAN": 26}, "largest_force_ev_per_angstrom": 0.025, "relaxed_positions_of_atoms_that_moved_over_0.15_angstrom": {"Nb3": [0.87, 2.39, 8.21], "Nb5": [4.82, 7.51, 5.9], "Nb7": [0.98, 9.75, 9.56], "Nb8": [3.49, 6.27, 12.15], "Nb9": [1.23, 6.27, 6.19], "Nb10": [6.06, 6.09, 10.08], "Nb11": [9.22, 4.37, 4.62], "Nb12": [0.31, 3.12, 5.38], "Nb13": [8.38, 7.43, 4.96], "Nb14": [12.22, 7.69, 3.35], "Nb15": [4.36, 2.57, 7.4], "Nb16": [5.12, 9.18, 11.3], "Nb18": [4.9, 6.43, 3.01], "Nb20": [0.52, 5.51, 9.95], "Nb21": [9.07, 1.68, 2.32], "Nb23": [0.94, 11.36, 3.46], "Nb25": [3.21, 6.97, 8.76], "Nb26": [10.2, 7.18, 0.79], "Nb27": [10.95, 9.27, 6.9], "Nb28": [5.76, 3.2, 1.49], "Nb29": [5.63, 3.79, 4.77], "O30": [-0.29, 3.47, 7.29], "O32": [4.18, 7.83, 4.19], "O33": [11.26, 5.96, 12.19], "O34": [8.57, 5.99, 3.76], "O35": [5.65, 10.53, 3.56], "O37": [9.82, 12.25, 1.18], "O38": [10.23, 0.77, -1.93], "O39": [4.12, 7.4, 1.47], "O40": [9.77, 2.64, 5.69], "O41": [4.32, 2.38, 5.35], "O42": [11.89, 7.81, 10.63], "O44": [2.79, 3.16, 8.07], "O45": [1.72, 0.69, 9.08], "O46": [2.38, 6.15, 10.36], "O47": [7.64, 6.54, 9.0], "O49": [1.24, 1.78, 6.46], "O50": [5.36, 2.39, 3.3], "O51": [1.62, 4.46, 5.63], "O52": [3.01, 11.21, 4.39], "O53": [3.73, 10.65, 11.96], "O54": [5.11, 10.04, 9.66], "O55": [1.23, 9.42, 2.91], "O58": [9.96, 8.1, 5.66], "O59": [10.46, 7.65, 2.68], "O60": [4.19, 11.42, 7.78], "O62": [0.89, 2.22, 3.89], "O63": [4.35, 7.37, 10.5], "O64": [8.18, 1.8, 10.3], "O66": [10.96, 4.63, 4.79], "O67": [11.16, 9.93, 11.67], "O69": [0.24, 10.39, 5.23], "O70": [10.43, 5.61, 9.6], "O71": [6.73, 7.53, 5.92], "O72": [7.73, 1.92, 7.51], "O73": [5.11, 5.71, 4.95], "O74": [9.55, 7.93, 8.35], "O75": [6.66, 8.01, 10.66], "O76": [-0.84, 0.78, 2.31], "O77": [1.45, 6.87, 1.31], "O78": [1.53, 6.07, 8.21], "O81": [8.84, 10.11, 10.34], "O82": [5.47, 2.4, 8.92], "O83": [5.5, 5.62, 11.95], "O84": [4.65, 9.55, 5.94], "O85": [6.41, 7.57, 2.64], "O86": [0.88, 3.72, 9.78], "O87": [2.45, 3.92, 0.83], "O88": [3.31, 5.47, 2.72], "O89": [11.45, 9.95, 8.71], "O90": [4.85, 8.1, 7.85], "O91": [5.93, 4.71, 2.95], "O92": [1.71, 1.23, 1.38], "O93": [12.4, 8.15, 7.07], "O94": [3.06, 9.7, 11.4], "O96": [8.72, 5.65, 6.21], "O97": [4.69, 2.03, 0.75], "O99": [2.49, 8.69, 8.94], "O100": [11.02, 5.94, 7.14], "O101": [6.42, 10.15, 12.27], "O102": [8.03, 8.93, 3.99], "O103": [1.17, 6.82, 4.29], "Pb105": [2.72, 2.01, -0.41]}}, {"charge": "−1", "unpaired_electrons": 0, "lowest_of_the_charges_tried_at_fermi_levels": "above 1.91 eV and below 2.27 eV", "formation_energy_in_r2scan_ev": 9.82, "correction_included_in_hse06_ev": 0.0, "bonds_of_the_added_Pb": "O at 2.20, O at 2.29, O at 2.37 Å", "new_bonds_between_anions": ["O53–O94 at 1.43 Å"], "other_minima": [{"uncorrected_energy_over_this_in_hse06_ev": 0.28, "unpaired_electrons": 0}], "unpaired_electrons_tried_in_either_method": [0], "starts": {"HSE06": 2, "r²SCAN": 19}, "largest_force_ev_per_angstrom": 0.04, "relaxed_positions_of_atoms_that_moved_over_0.15_angstrom": {"Nb1": [6.66, 9.3, 2.41], "Nb3": [0.83, 2.43, 8.26], "Nb4": [9.2, 10.78, 0.09], "Nb5": [4.85, 7.48, 5.86], "Nb7": [1.13, 9.75, 9.66], "Nb8": [3.46, 6.23, 12.15], "Nb9": [1.23, 6.25, 6.2], "Nb10": [6.07, 6.15, 10.17], "Nb11": [9.21, 4.42, 4.73], "Nb12": [0.33, 3.09, 5.4], "Nb13": [8.38, 7.47, 5.04], "Nb14": [12.2, 7.67, 3.36], "Nb15": [4.35, 2.57, 7.38], "Nb16": [4.78, 9.25, 11.32], "Nb18": [4.92, 6.34, 2.92], "Nb20": [0.55, 5.52, 10.0], "Nb21": [9.16, 1.78, 2.48], "Nb22": [4.74, 11.35, 4.88], "Nb23": [1.05, 11.36, 3.51], "Nb24": [9.31, 5.85, 8.16], "Nb25": [3.24, 6.93, 8.72], "Nb26": [10.19, 7.19, 0.78], "Nb27": [11.0, 9.32, 6.98], "Nb28": [5.84, 3.19, 1.43], "Nb29": [5.64, 3.75, 4.76], "O30": [-0.29, 3.52, 7.32], "O31": [9.17, 7.78, 11.38], "O32": [4.42, 7.86, 4.08], "O33": [11.23, 5.95, 12.21], "O34": [8.57, 6.03, 3.85], "O35": [5.71, 10.52, 3.53], "O37": [9.73, 12.05, 1.32], "O38": [10.21, 0.79, -1.88], "O39": [4.02, 7.37, 1.47], "O40": [9.79, 2.63, 5.72], "O41": [4.34, 2.36, 5.34], "O44": [2.78, 3.15, 8.07], "O45": [1.72, 0.73, 9.08], "O46": [2.39, 6.11, 10.35], "O49": [1.2, 1.77, 6.5], "O50": [5.41, 2.36, 3.3], "O51": [1.63, 4.45, 5.66], "O52": [3.06, 11.19, 4.37], "O53": [3.48, 10.6, 11.89], "O54": [5.09, 9.98, 9.63], "O55": [1.21, 9.41, 2.96], "O57": [9.46, 3.49, 3.01], "O58": [9.96, 8.2, 5.69], "O59": [10.45, 7.66, 2.68], "O60": [4.21, 11.43, 7.82], "O62": [0.98, 2.26, 3.91], "O63": [4.31, 7.36, 10.5], "O64": [8.16, 1.78, 10.35], "O66": [10.96, 4.65, 4.88], "O67": [11.19, 9.9, 11.66], "O68": [8.18, 9.95, 1.66], "O69": [0.28, 10.46, 5.32], "O70": [10.45, 5.59, 9.63], "O71": [6.72, 7.42, 6.03], "O73": [5.09, 5.67, 4.88], "O74": [9.5, 7.89, 8.37], "O75": [6.61, 8.04, 10.66], "O76": [-0.75, 0.87, 2.42], "O77": [1.38, 6.72, 1.38], "O78": [1.55, 6.03, 8.2], "O80": [6.85, 4.36, 10.54], "O82": [5.48, 2.46, 8.93], "O83": [5.53, 5.69, 12.04], "O84": [4.66, 9.52, 5.92], "O85": [6.45, 7.42, 2.34], "O86": [0.88, 3.71, 9.84], "O87": [2.52, 3.87, 0.79], "O88": [3.33, 5.41, 2.74], "O90": [4.85, 8.06, 7.83], "O91": [6.01, 4.65, 2.93], "O92": [1.74, 1.24, 1.4], "O93": [12.43, 8.15, 7.04], "O94": [2.77, 9.54, 11.24], "O96": [8.73, 5.64, 6.29], "O97": [4.74, 2.0, 0.79], "O99": [2.5, 8.61, 8.83], "O100": [11.02, 5.98, 7.18], "O101": [6.09, 10.24, 12.31], "O102": [7.81, 8.84, 4.05], "O103": [1.16, 6.81, 4.3], "O104": [7.49, 2.43, 1.5], "Pb105": [2.8, 1.86, -0.43]}}, {"charge": "−2", "unpaired_electrons": 1, "carriers": "on or beside the defect", "formation_energy_in_r2scan_ev": 11.26, "correction_included_in_hse06_ev": 0.02, "bonds_of_the_added_Pb": "O at 2.21, O at 2.29, O at 2.30 Å", "atoms_with_most_spin": [{"atom": "O87", "spin": 0.84, "from_the_added_atom_angstrom": 2.7, "bonds": "Nb at 1.94 Å"}, {"atom": "O46", "spin": 0.11, "from_the_added_atom_angstrom": 3.9, "bonds": "Nb at 2.04, Nb at 2.05, Nb at 2.05 Å"}], "other_minima": [{"uncorrected_energy_over_this_in_hse06_ev": 1.35, "unpaired_electrons": 1, "carriers": "some trapped elsewhere in the film"}], "unpaired_electrons_tried_in_either_method": [1], "starts": {"HSE06": 2, "r²SCAN": 24}, "largest_force_ev_per_angstrom": 0.03, "relaxed_positions_of_atoms_that_moved_over_0.15_angstrom": {"Nb3": [0.9, 2.32, 8.25], "Nb8": [3.08, 7.09, 12.13], "Nb9": [1.3, 6.28, 6.21], "Nb12": [0.25, 3.2, 5.47], "Nb20": [0.49, 5.54, 9.9], "Nb21": [9.07, 1.55, 2.29], "Nb23": [0.95, 11.39, 3.63], "Nb26": [10.16, 7.17, 0.84], "Nb27": [11.05, 9.39, 7.2], "Nb28": [5.98, 3.47, 1.09], "Nb29": [5.6, 3.66, 4.73], "O30": [-0.32, 3.41, 7.33], "O31": [9.16, 7.78, 11.38], "O33": [11.2, 5.95, 12.15], "O35": [5.54, 10.39, 3.65], "O37": [9.94, 12.18, 1.23], "O38": [10.22, 0.73, -1.92], "O40": [9.75, 2.59, 5.71], "O42": [11.85, 7.85, 10.63], "O44": [2.83, 3.09, 8.16], "O45": [1.71, 0.69, 9.18], "O46": [2.3, 6.33, 10.4], "O49": [1.27, 1.8, 6.52], "O50": [5.55, 2.09, 3.63], "O51": [1.63, 4.44, 5.66], "O59": [10.0, 7.55, 2.74], "O62": [0.85, 2.26, 3.98], "O66": [10.91, 4.62, 4.84], "O69": [0.32, 10.49, 5.45], "O70": [10.41, 5.63, 9.56], "O76": [-0.85, 0.79, 2.43], "O77": [0.86, 6.95, 1.57], "O78": [1.61, 6.0, 8.21], "O81": [8.8, 10.16, 10.39], "O86": [0.86, 3.75, 9.76], "O87": [2.57, 4.51, 0.68], "O88": [3.19, 5.68, 2.48], "O92": [1.71, 1.29, 1.53], "O93": [12.39, 8.09, 7.06], "O97": [4.65, 2.35, 1.0], "O100": [11.06, 5.9, 7.16], "O102": [7.98, 8.94, 3.95], "O103": [1.25, 6.77, 4.3], "Pb105": [2.78, 2.0, -0.27]}}, {"charge": "−3", "unpaired_electrons": 0, "carriers": "on or beside the defect", "lowest_of_the_charges_tried_at_fermi_levels": "above 2.27 eV", "formation_energy_in_r2scan_ev": 12.47, "correction_included_in_hse06_ev": 0.11, "bonds_of_the_added_Pb": "O at 2.21, O at 2.23, O at 2.25 Å", "other_minima": [{"uncorrected_energy_over_this_in_hse06_ev": 0.13, "unpaired_electrons": 0}], "unpaired_electrons_tried_in_either_method": [0, 2], "starts": {"HSE06": 2, "r²SCAN": 41}, "largest_force_ev_per_angstrom": 0.012, "relaxed_positions_of_atoms_that_moved_over_0.15_angstrom": {"Nb3": [0.93, 2.29, 8.26], "Nb5": [4.92, 7.46, 5.84], "Nb8": [3.22, 7.11, 12.04], "Nb9": [1.28, 6.28, 6.26], "Nb10": [6.07, 6.38, 10.46], "Nb12": [0.27, 3.21, 5.48], "Nb14": [11.76, 7.73, 3.75], "Nb18": [4.73, 6.44, 2.94], "Nb20": [0.51, 5.52, 9.92], "Nb21": [8.99, 1.55, 2.28], "Nb23": [0.89, 11.38, 3.6], "Nb26": [10.23, 7.19, 0.86], "Nb27": [11.05, 9.36, 7.2], "Nb28": [5.94, 3.52, 1.1], "O30": [-0.31, 3.38, 7.33], "O31": [9.26, 7.82, 11.34], "O32": [4.06, 7.74, 4.18], "O33": [11.25, 5.95, 12.16], "O34": [8.38, 5.82, 3.75], "O35": [5.53, 10.38, 3.65], "O37": [9.88, 12.18, 1.24], "O38": [10.25, 0.71, -1.89], "O40": [9.73, 2.62, 5.7], "O44": [2.82, 3.11, 8.18], "O45": [1.77, 0.66, 9.13], "O46": [2.43, 6.14, 10.53], "O49": [1.29, 1.79, 6.52], "O50": [5.56, 2.11, 3.63], "O51": [1.65, 4.44, 5.67], "O53": [4.01, 11.25, 11.8], "O54": [4.99, 10.2, 9.48], "O59": [10.04, 7.52, 2.76], "O62": [0.83, 2.24, 3.99], "O63": [4.38, 7.66, 10.35], "O66": [10.92, 4.63, 4.84], "O69": [0.31, 10.47, 5.44], "O70": [10.44, 5.65, 9.59], "O71": [6.8, 7.48, 5.75], "O73": [5.1, 5.68, 4.81], "O74": [9.57, 7.97, 8.22], "O76": [-0.88, 0.78, 2.41], "O77": [0.91, 6.94, 1.54], "O80": [6.59, 4.19, 10.38], "O81": [8.82, 10.14, 10.36], "O83": [7.17, 6.01, 11.89], "O85": [6.23, 7.55, 2.63], "O86": [0.84, 3.72, 9.77], "O87": [4.17, 5.05, 0.38], "O88": [3.02, 5.74, 2.44], "O91": [5.53, 4.55, 2.81], "O92": [1.69, 1.3, 1.52], "O93": [12.44, 8.1, 7.09], "O96": [8.77, 5.8, 6.23], "O97": [4.61, 2.34, 1.04], "O99": [2.61, 8.68, 8.63], "O100": [11.08, 5.89, 7.2], "O102": [7.98, 8.89, 3.94], "O103": [1.24, 6.76, 4.34], "Pb105": [2.84, 2.02, -0.25]}}], "notes_on_the_results": {"warnings": ["A later check found that this learned potential's quench tends to leave Nb₂O₅ too open. We haven't tested how that affects the defects."]}}